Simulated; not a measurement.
{"series": "Ge in elemental metals, on the host's site", "what_changes": "the host", "about": "These values are gathered from the members' own records, and the series may have further members that aren't given here. A pair of members is compared in the methods that have both. The methods disagree on it if two put it in opposite orders, each by more than any stated margin, and it's otherwise too close to tell if one is within that margin. Signs are counted likewise. A percentage is null where the mean size is within the margin. Agreement between methods doesn't show that they're right.", "quantities": [{"quantity": "the solution energy from the guest's element, with the replaced atom going to its own pure element, in eV", "methods_and_checks": [{"for": ["V", "fcc Co", "Pd"], "about": "The other methods are single points. These solution energies haven't been checked against measurements."}, {"for": ["Zr", "Hf", "β-W", "Re", "Os"], "about": "Calculated in the DFT code at 0 K, at r²SCAN's structures, which began from a learned potential's search. The other methods are single points. These solution energies haven't been checked against measurements."}], "members": [{"member": "V"}, {"member": "fcc Co"}, {"member": "Zr", "r²SCAN": -1.06, "PBEsol": -1.28, "RPBE": -0.95, "optB86b-vdW": -1.18}, {"member": "Pd"}, {"member": "Hf", "r²SCAN": -0.64, "PBEsol": -0.83, "RPBE": -0.54, "optB86b-vdW": -0.72}, {"member": "β-W", "r²SCAN": 0.89, "PBEsol": 0.66, "RPBE": 0.94, "optB86b-vdW": 0.84}, {"member": "Re", "r²SCAN": 0.56, "PBEsol": 0.52, "RPBE": 0.66, "optB86b-vdW": 0.67}, {"member": "Os", "r²SCAN": 1.47, "PBEsol": 1.3, "RPBE": 1.4, "optB86b-vdW": 1.39}]}, {"quantity": "the migration barrier of the guest and a vacancy as a pair, along the easiest direction, in eV", "methods_and_checks": [{"for": ["V", "fcc Co", "Pd"], "about": "The other methods are single points. In metals, solutes' activation energies by vacancies were on average 6% off the measured ones, and their differences 74%. That misses our mark for the differences."}, {"for": ["Zr", "Hf", "β-W", "Re", "Os"], "about": "Calculated in the DFT code at 0 K, at r²SCAN's structures, which began from a learned potential's search. The other methods are single points. In metals, solutes' activation energies by vacancies were on average 6% off the measured ones, and their differences 74%. That misses our mark for the differences."}], "members": [{"member": "V"}, {"member": "fcc Co"}, {"member": "Zr", "r²SCAN": 1.07, "PBEsol": 1.12, "RPBE": 0.94, "optB86b-vdW": 1.04}, {"member": "Pd"}, {"member": "Hf", "r²SCAN": 0.86, "PBEsol": 0.89, "RPBE": 0.74, "optB86b-vdW": 0.81}, {"member": "β-W", "r²SCAN": 2.99, "PBEsol": 2.75, "RPBE": 2.71, "optB86b-vdW": 2.68}, {"member": "Re", "r²SCAN": 1.76, "PBEsol": 1.79, "RPBE": 1.67, "optB86b-vdW": 1.73}, {"member": "Os", "r²SCAN": 2.96, "PBEsol": 3.0, "RPBE": 2.78, "optB86b-vdW": 2.84}]}, {"quantity": "the activation energy with equilibrium vacancies, in eV", "methods_and_checks": [{"for": ["V", "fcc Co", "Pd"], "about": "The other methods are single points. In metals, solutes' activation energies by vacancies were on average 6% off the measured ones, and their differences 74%. That misses our mark for the differences."}, {"for": ["Zr", "Hf", "β-W", "Re", "Os"], "about": "Calculated in the DFT code at 0 K, at r²SCAN's structures, which began from a learned potential's search. The other methods are single points. In metals, solutes' activation energies by vacancies were on average 6% off the measured ones, and their differences 74%. That misses our mark for the differences."}], "members": [{"member": "V"}, {"member": "fcc Co"}, {"member": "Zr", "r²SCAN": 3.17, "PBEsol": 3.13, "RPBE": 2.83, "optB86b-vdW": 3.04}, {"member": "Pd"}, {"member": "Hf", "r²SCAN": 3.19, "PBEsol": 3.11, "RPBE": 2.84, "optB86b-vdW": 2.99}, {"member": "β-W", "r²SCAN": 6.28, "PBEsol": 6.09, "RPBE": 5.74, "optB86b-vdW": 5.86}, {"member": "Re", "r²SCAN": 4.63, "PBEsol": 4.87, "RPBE": 4.42, "optB86b-vdW": 4.67}, {"member": "Os", "r²SCAN": 5.52, "PBEsol": 5.77, "RPBE": 5.18, "optB86b-vdW": 5.46}]}, {"quantity": "the binding energy of the lowest pair of the guest and a vacancy, positive where they attract, in eV", "methods_and_checks": [{"for": ["V", "fcc Co", "Pd"], "about": "The other methods are single points. In metals, solutes' activation energies by vacancies were on average 6% off the measured ones, and their differences 74%. That misses our mark for the differences."}, {"for": ["Zr", "Hf", "β-W", "Re", "Os"], "about": "Calculated in the DFT code at 0 K, at r²SCAN's structures, which began from a learned potential's search. The other methods are single points. In metals, solutes' activation energies by vacancies were on average 6% off the measured ones, and their differences 74%. That misses our mark for the differences."}], "members": [{"member": "V"}, {"member": "fcc Co"}, {"member": "Zr", "r²SCAN": 0.2, "PBEsol": 0.17, "RPBE": 0.15, "optB86b-vdW": 0.17}, {"member": "Pd"}, {"member": "Hf", "r²SCAN": 0.19, "PBEsol": 0.12, "RPBE": 0.15, "optB86b-vdW": 0.13}, {"member": "β-W", "r²SCAN": 0.47, "PBEsol": 0.42, "RPBE": 0.43, "optB86b-vdW": 0.43}, {"member": "Re", "r²SCAN": 0.38, "PBEsol": 0.41, "RPBE": 0.38, "optB86b-vdW": 0.4}, {"member": "Os", "r²SCAN": 0.72, "PBEsol": 0.71, "RPBE": 0.67, "optB86b-vdW": 0.68}]}]}